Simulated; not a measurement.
{"formula": "Cu3PSe4", "space_group": "P-43m", "property": "Bader charges", "method": {"name": "r²SCAN, with Bader's analysis of the density", "program": "our DFT code", "known_error": "In our tests on over 100 crystals, our DFT code's and VASP's mean charges of an element differed by 0.01 e in the median, and by about 0.3 e at most, in perchlorates, where our DFT code's match a calculation with all the electrons."}, "notes": ["A Bader charge is not an oxidation state: in a salt it's usually smaller, and in an alloy it also counts how the atoms share the space.", "Our own script averages the atoms' charges, and gives any maximum of the density on a bond between two like atoms of a non-metal or metalloid to those atoms.", "Electrons between the atoms, as in an electride, count as an atom's unless the density has a maximum there.", "The remaining notes are on the crystal's structure and ground state.", "r²SCAN puts Cu's and Ag's filled d levels too high, so such a compound's gap is typically 0.6 to 1.1 eV too narrow, and can close."], "values": {"mean_charges_e": {"Cu": 0.44, "P": 0.43, "Se": -0.44}, "mean_basin_volumes_Å3": {"Cu": 14.8, "P": 17.1, "Se": 25.7}}, "structure": {"cell": {"a": 5.474}, "sites": [["Cu", "3c", 0, 0.5, 0.5], ["P", "1a", 0, 0, 0], ["Se", "4e", 0.2454, 0.2454, 0.2454]], "relaxed_in": "r²SCAN", "starting_structure": "a calculated one from the Open Quantum Materials Database"}, "ground_state": {"method": "r²SCAN", "program": "our DFT code", "energy_above_hull_meV_per_atom": 35, "magnetic_order": "none"}, "notes_on_the_results": {"notes": ["The remaining notes are on the crystal's structure and ground state.", "The crystal lies 35 meV per atom above another structure of this formula, a measured one (COD 1531879) in space group Pmn2_1."]}, "run_times": {"this_property": ["Our DFT code, r²SCAN single point with Bader charges (8 atoms, 9×9×9 k-mesh): 20 s on 4 vCPUs (AMD EPYC)."]}}